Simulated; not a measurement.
{"formula": "C17H10FN3O2", "space_group": "P-1", "property": "relaxed structure and formation energy", "method": {"name": "r²SCAN+rVV10", "program": "dft", "known_error": "On molecular and organic crystals with hydrogen in our tests, none with a Hubbard U, it put 14 formation energies 0.1 eV per atom below their measured enthalpies, and made volumes 5% too small, on average. Its competing phases and elements may have used any of our builds. Put on one zero, their energies agreed within 0.13 meV per atom in nine of ten, but about one magnetic run in fifty ended in another state."}, "notes": ["The hull is built from a list of measured and predicted phases of these elements, in the same method. Most of those were relaxed by a learned potential and then loosely by DFT, which in a few left the potential's cell as it was.", "The formation energy leaves out zero-point energy, which matters with so much hydrogen.", "The cohesive energy is relative to free atoms, and not to free molecules.", "An organic compound can lie far above the hull and still keep, since its bonds change only over high barriers.", "The groups are judged by their atoms' distances, and leave out bonds to metals.", "A label such as C1 counts that element's sites, in the structure's order.", "The formation energy is relative to graphite, H₂ molecules, O₂ molecules, N₂ molecules and F₂ molecules.", "Our list of phases has no other structure of this formula, so none was compared.", "In a crystal of molecules, the gap in r²SCAN+rVV10 was typically 35 to 45% narrower than by G₀W₀ in our tests."], "structure": {"cell": {"a": 5.642, "b": 7.274, "c": 15.568, "alpha": 80.45, "beta": 90, "gamma": 85.94}, "sites": [["C", "2i", 0.0123, 0.0434, 0.1146], ["C", "2i", 0.0069, 0.8533, 0.3537], ["C", "2i", 0.0226, 0.437, 0.2415], ["C", "2i", 0.0282, 0.6763, 0.581], ["C", "2i", 0.0568, 0.4913, 0.1529], ["C", "2i", 0.0833, 0.953, 0.197], ["C", "2i", 0.0697, 0.0494, 0.7322], ["C", "2i", 0.1056, 0.1552, 0.5673], ["C", "2i", 0.1268, 0.4066, 0.8968], ["C", "2i", 0.189, 0.2683, 0.377], ["C", "2i", 0.189, 0.5134, 0.7183], ["C", "2i", 0.2096, 0.5717, 0.6271], ["C", "2i", 0.214, 0.8691, 0.8957], ["C", "2i", 0.2966, 0.958, 0.7453], ["C", "2i", 0.3404, 0.3565, 0.8584], ["C", "2i", 0.3695, 0.8672, 0.8274], ["C", "2i", 0.3706, 0.4077, 0.7699], ["H", "2i", 0.1298, 0.0459, 0.0594], ["H", "2i", 0.102, 0.3644, 0.966], ["H", "2i", 0.2243, 0.4545, 0.124], ["H", "2i", 0.26, 0.8846, 0.207], ["H", "2i", 0.2727, 0.0955, 0.5476], ["H", "2i", 0.3702, 0.5326, 0.5943], ["H", "2i", 0.4177, 0.9563, 0.6913], ["H", "2i", 0.4807, 0.2752, 0.8981], ["H", "2i", 0.4558, 0.2043, 0.1621], ["H", "2i", 0.4683, 0.6327, 0.2623], ["O", "2i", 0.202, 0.3321, 0.2891], ["O", "2i", 0.3585, 0.1721, 0.4113], ["N", "2i", 0.0461, 0.7342, 0.4903], ["N", "2i", 0.2174, 0.7477, 0.367], ["N", "2i", 0.2424, 0.6755, 0.4487], ["F", "2i", 0.2858, 0.7791, 0.9759]], "relaxed_in": "r²SCAN+rVV10", "before_relaxation": {"source": "a measured one from the Crystallography Open Database", "space_group": "P-1", "cell": {"a": 5.803, "b": 7.565, "c": 15.752, "alpha": 79.8, "beta": 89.76, "gamma": 84.31}, "sites": [["C", "2i", 0.0006, 0.042, 0.1184], ["C", "2i", 0.0015, 0.8532, 0.3557], ["C", "2i", 0.0122, 0.4384, 0.2431], ["C", "2i", 0.0319, 0.6749, 0.581], ["C", "2i", 0.0438, 0.492, 0.1557], ["C", "2i", 0.0719, 0.9537, 0.1999], ["C", "2i", 0.0756, 0.0492, 0.7302], ["C", "2i", 0.104, 0.155, 0.5663], ["C", "2i", 0.1371, 0.4073, 0.8929], ["C", "2i", 0.1831, 0.272, 0.3769], ["C", "2i", 0.1933, 0.5137, 0.7168], ["C", "2i", 0.2101, 0.5743, 0.6255], ["C", "2i", 0.2204, 0.8713, 0.8915], ["C", "2i", 0.2968, 0.9586, 0.7432], ["C", "2i", 0.3441, 0.3586, 0.8549], ["C", "2i", 0.3695, 0.8689, 0.8242], ["C", "2i", 0.3722, 0.4105, 0.7674], ["H", "2i", 0.099, 0.0428, 0.0716], ["H", "2i", 0.1196, 0.3716, 0.952], ["H", "2i", 0.1834, 0.4611, 0.1302], ["H", "2i", 0.2209, 0.8953, 0.2081], ["H", "2i", 0.2466, 0.0974, 0.5545], ["H", "2i", 0.3451, 0.5437, 0.5972], ["H", "2i", 0.3966, 0.9584, 0.6968], ["H", "2i", 0.4641, 0.2908, 0.8885], ["H", "2i", 0.4829, 0.192, 0.1672], ["H", "2i", 0.4892, 0.6233, 0.2579], ["O", "2i", 0.1921, 0.3346, 0.29], ["O", "2i", 0.3495, 0.1802, 0.4107], ["N", "2i", 0.0444, 0.7346, 0.4902], ["N", "2i", 0.2068, 0.747, 0.3677], ["N", "2i", 0.2335, 0.6747, 0.4486], ["F", "2i", 0.2911, 0.784, 0.9714]]}}, "values": {"formation_energy_eV_per_atom": -0.103, "energy_above_hull_meV_per_atom": 315, "cohesive_energy_eV_per_atom": 5.42, "band_gap_eV": 2.43, "gap_is_direct": true, "least_direct_gap_eV": 2.43, "density_g_per_cm3": 1.62, "volume_Å3_per_atom": 9.52, "magnetic_order": "none", "covalent_groups_of_non_metals_per_formula_unit": {"C17H10FN3O2": 1}, "dimensions_of_bonding": 0, "is_polar": false, "nearest_neighbours_Å": {"C–H": 1.08, "C–O": 1.21, "N–N": 1.3, "C–C": 1.36, "C–F": 1.36, "C–N": 1.36}, "neighbours": {"C1, C5, C6, C9, C12, C14, C15, C16 and C17": "1 H at 1.08 Å and 2 C at 1.36 to 1.42 Å (C–C–C 118 to 121°)", "C2 and C4": "1 N at 1.36 to 1.41 Å and 2 C at 1.36 to 1.45 Å", "C3": "1 O at 1.36 Å and 2 C at 1.39 and 1.40 Å", "C7 and C11": "3 C at 1.40 to 1.45 Å", "C8": "1 H at 1.08 Å, 1 N at 1.36 Å and 1 C at 1.38 Å (N–C–C 104°)", "C10": "2 O at 1.21 and 1.37 Å and 1 C at 1.45 Å", "C13": "1 F at 1.36 Å and 2 C at 1.38 Å", "H1, H2, H3, H4, H5, H6, H7, H8, H9 and H10": "1 C at 1.08 Å", "O1": "2 C at 1.36 and 1.37 Å (124° apart)", "O2": "1 C at 1.21 Å", "N1": "2 C at 1.36 and 1.41 Å and 1 N at 1.36 Å", "N2": "1 N at 1.30 Å and 1 C at 1.36 Å (N–N–C 110°)", "N3": "2 N at 1.30 and 1.36 Å (107° apart)", "F": "1 C at 1.36 Å"}, "lowest_mixture_of_other_formulas": [{"formula": "C", "share_of_atoms": 0.485}, {"formula": "NH4CH2O2N", "space_group": "Ibam", "share_of_atoms": 0.333, "formation_energy_eV_per_atom": -0.731, "structure_is_from": "the Materials Project"}, {"formula": "NH4F", "space_group": "P-43m", "share_of_atoms": 0.182, "formation_energy_eV_per_atom": -0.962, "structure_is_from": "our own calculations"}], "energy_above_that_mixture_meV_per_atom": 315}, "measured": ["Measured at an unlisted temperature: a = 5.803 Å, b = 7.565 Å, c = 15.752 Å, α = 79.80°, β = 89.76° and γ = 84.31° (CrystEngComm, 2016; COD 7225475). The relaxed volume is 7.2% smaller. In the measured cell, the relaxed fractional coordinates put every atom but H within 0.09 Å of its measured place, and every H within 0.27 Å. A measured place of H is often rough, above all where it was found with X-rays, which hardly see H and put it too near the atom that it is bonded to.", "Measured: volume 10.26 Å³/atom (293 K, diffraction)."], "notes_on_the_results": {"notes": ["DFT reaches this structure both by itself and after a learned potential has taken the relaxation's first steps. No distortion of lower symmetry was looked for, except any that an order of spins or orbitals brings, so the crystal may be unstable against one.", "Its volume ends 7% smaller than in the measured structure from which it began. The calculation leaves out thermal and zero-point expansion.", "The strongest bonds, judged by their lengths, form separate C₁₇H₁₀O₂N₃F groups, and the shortest contact between those is H–H at 2.16 Å. Between atoms other than H it is C–N at 3.17 Å.", "The NH₄F in the mixture lies 11 meV per atom below a measured form, which is in space group P6_3mc (COD 2107259).", "No moments survive from a start with parallel spins.", "The band gap is direct, at the zone-boundary point k = (0.5, 0, 0). The conduction bands are as low at a point near k = (0.49, 0.18, 0.32), to within 0.01 eV. Here k is in the reciprocal axes of the conventional cell."]}, "run_times": {"relaxation_and_ground_state": ["The learned potential PET-MAD, first guess at the structure, which DFT may not use (66 atoms): 47 s on 4 vCPUs (AMD EPYC).", "r²SCAN+rVV10 single point, 2 runs (66 atoms, 18 k-points, spin-polarised): 12 to 30 s each on 16 vCPUs.", "r²SCAN+rVV10 relaxation, 4 runs (66 atoms): from 15 s (18 k-points, 2 steps) to 37 s (18 k-points, 16 steps) on 16 vCPUs (AMD EPYC), summing to 1.7 min.", "r²SCAN+rVV10 single point with band energies, 2 runs (66 atoms, 18 k-points): 19 s (bands at 23 k-points) and 26 s (bands at 72 k-points) on 16 vCPUs (Intel Xeon).", "Together these used 54 vCPU-minutes."]}}